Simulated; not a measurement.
{"material": "A free film of tetragonal (P4₂/nmc) ZrO2 with (101) faces, 5 layers of cations thick, at its crystal's own lattice, with 2 × (H2O taken up) on each face of the cell", "series": ["A free film of tetragonal (P4₂/nmc) ZrO2 with (101) faces, 5 layers of cations thick, at its crystal's own lattice, with both faces ended alike. What changes is the ending.", "A free film of a compound in the phase tetragonal (P4₂/nmc) with (101) faces, 5 layers of cations thick, at its crystal's own lattice, with 2 × (H2O taken up) on each face of the cell. What changes is the compound.", "A free film of ZrO2 with faces that come from the fluorite cube's {111}, 5 layers of cations thick, at its crystal's own lattice, with 2 × (H2O taken up) on each face of the cell. What changes is the phase and its face.", "A free film of tetragonal (P4₂/nmc) ZrO2 with (101) faces, 5 layers of cations thick, at its crystal's own lattice, with n × (H2O taken up) on each face of the cell. What changes is the number n.", "A free film of tetragonal (P4₂/nmc) ZrO2 with (101) faces, at its crystal's own lattice, with 2 × (H2O taken up) on each face of the cell. What changes is the thickness."], "method": "Plane-wave PAW DFT in VASP 6.6.1, with static nuclei and a 600 eV cutoff, on a neutral periodic film of Zr20O44H8 with 14 Å of vacuum and a dipole correction. It was cut from the crystal's r²SCAN+rVV10 structure (indexed on a cell of 3.595, 3.595 and 5.204 Å at 90.0°, 90.0° and 90.0°), with a face of 7.189 × 7.275 Å at 60.4°. Energies are on a 1×2 k-mesh that is shifted off Γ. Levels are on a 2×2 one with Γ, which can miss a band's edge, and so are HSE06's energies, as differences from r²SCAN+rVV10's. One-shot HSE06 is HSE06's energy and levels on r²SCAN+rVV10's orbitals, without self-consistency. There is no vibrational energy, substrate or electrode. The learned potential PET-MAD, with an electrostatic term of ours, relaxed 573 arrangements of a face on 1 cut of the crystal, with the inside held, and then 48 whole films. It also relaxed 19 starts made from the forms that like films take at another thickness or strain, in a smaller cell or in a like compound. With steps from PET-MAD, r²SCAN+rVV10 relaxed 5 structures, and this is the lowest that keeps the phase. The others ended +0.08, +0.23, +0.24 and +0.25 eV from it. No larger cell was searched, and no other phase unless this film or a like one fell into it. Every atom was free, with no symmetry. The other functionals' values are single points on that structure and on its crystal's. By our own marks, a film keeps its phase if at most a twentieth of its middle layers' bonds break, as few are new, and as vectors they lie within 0.3 Å of the crystal's on average, and keep 40% of the differences between their lengths. A bond that moves by over 1.2 Å counts as broken.", "known_errors": ["r²SCAN+rVV10's adsorption energies of water, with no vibrations, against 10 heats measured on oxides' powders: 39% off on average (our mark is 25%), and 10 are too large in size; the changes between them are 59% off (mark 50%), and 26 of 33 go the right way. This missed our marks.", "r²SCAN+rVV10's adsorption energies of water and ammonia, with no vibrations, against 6 from thermal desorption off single faces of TiO2 and MgO: 24% off on average (our mark is 25%), and 5 are too large in size; the changes between them are 40% off (mark 50%), and 6 of 6 go the right way. This met our marks.", "r²SCAN+rVV10's surface energies with water, against 7 measured on powders: 62% off on average (our mark is 25%), and 0 are too large in size; the changes between them are 92% off (mark 50%), and 13 of 17 go the right way. This missed our marks.", "The crystals' ionisation energies in HSE06, one-shot or self-consistent, against 9 from photoemission on oxides and GaN: 7% off on average (our mark is 10%), and 3 are too large in size; the changes between them are 71% off (mark 50%), and 24 of 27 go the right way. This missed our marks.", "A search with twice the effort, from another seed, found a lower form, by over 0.02 J/m², in 3 of 34 films with an ending or moved ions that keep their phase. The largest gain was 0.09 J/m², or 8% of their mean surface energy.", "The records give the forms so found, but a film with no such start may have missed as much.", "With hydrogen on the faces, the levels depend on which of several nearly tied arrangements is lowest. In 33 of our first 94 watered films with several forms, those within 0.1 eV of each other differed by over 0.5 eV in the vacuum's step, and by up to 1.9 eV, or 30% of an ionisation energy.", "In PBEsol, Quantum ESPRESSO's energies for each area differ from VASP's by 1.1% on average, in 82 of our bare films.", "On average over the 319 of our bare ZrO2 films that had both, one-shot HSE06 differs from self-consistent HSE06 by 0.2% in the energy for each area, +0.05 eV (+0.6%) in the ionisation energy and +0.12 eV (+2.4%) in the gap."], "thickness_at_the_crystal's_density_nm": 1.48, "r²SCAN+rVV10_phase": "Of the 64 bonds that its middle has as cut, it has broken 0, and it has made 0 new. As vectors they lie 0.06 Å from the crystal's, and have 110% of the differences between their lengths. The coordination there is 6.4. So it keeps its phase.", "energies": {"about": "The film's energy over that of its crystal and the gases, for the area of its two faces, so it's their mean. The cell takes up 4 H2O, as free molecules at 0 K.", "surface_energy_J_per_m2": {"r²SCAN+rVV10": 0.429, "r²SCAN": 0.276, "PBEsol": 0.296, "LDA": 0.316, "one-shot HSE06": 0.299, "spread_as_percent_of_the_main_value": 36}, "the_compound's_usual_phase": "monoclinic (P2₁/c)", "the_film's_energy_over_that_phase's_crystal_and_the_gases_meV_per_cation": {"r²SCAN+rVV10": 182.6, "r²SCAN": 158.1, "PBEsol": 162.8, "LDA": 144.4, "one-shot HSE06": 181.4}, "its_own_crystal's_part_of_that_meV_per_cation": {"r²SCAN+rVV10": 60.9, "r²SCAN": 79.8, "PBEsol": 78.7, "LDA": 54.7, "one-shot HSE06": 96.6}, "coverage": "4.40 × (H2O taken up) per nm²", "energy_of_the_change_from_the_bare_film_eV": {"for": "each (H2O taken up)", "r²SCAN+rVV10": -1.465, "r²SCAN": -1.366, "PBEsol": -1.27, "LDA": -1.554, "one-shot HSE06": -1.222, "methods_agree_on_the_sign": "yes"}}, "r²SCAN+rVV10_stress": {"about": "The film's stress beyond its crystal's, as the mean of its two faces. It's positive where a face would shrink, and x is along the cell's first axis.", "surface_stress_N_per_m": {"xx": 2.85, "yy": 3.38, "xy": 0.01}}, "levels_eV": {"the_top's_vacuum_over_the_bottom's": {"r²SCAN+rVV10": 0.0, "r²SCAN": 0.0, "PBEsol": 0.0, "LDA": 0.0}, "about_the_edges": "Against the vacuum beside each face. The film's own edges are its last filled and first empty levels, wherever in the film they lie. The crystal's edges are those of the bulk, placed by the mean potential at the middle layers' cations, so they leave out surface states and confinement.", "the_film's_own_edges": {"r²SCAN+rVV10": {"top": {"ionisation_energy": 6.88, "electron_affinity": 2.23}, "bottom": {"ionisation_energy": 6.88, "electron_affinity": 2.22}, "gap": 4.65}, "one-shot HSE06": {"top": {"ionisation_energy": 7.69, "electron_affinity": 1.74}, "bottom": {"ionisation_energy": 7.69, "electron_affinity": 1.74}, "gap": 5.95}}, "the_crystal's_edges": {"r²SCAN+rVV10": {"top": {"ionisation_energy": 6.97, "electron_affinity": 2.39}, "bottom": {"ionisation_energy": 6.97, "electron_affinity": 2.38}, "gap": 4.59}, "one-shot HSE06": {"top": {"ionisation_energy": 7.69, "electron_affinity": 1.9}, "bottom": {"ionisation_energy": 7.69, "electron_affinity": 1.9}, "gap": 5.79}}, "change_in_the_crystal's_ionisation_energy_from_the_bare_film_as_the_faces'_mean": {"r²SCAN+rVV10": -0.61, "one-shot HSE06": -0.61, "methods_agree_on_the_sign": "yes"}}, "r²SCAN+rVV10_structure": {"about": "Coordinations are Hoppe's effective ones, with their weighted bond lengths. An anion's charge is Bader's, with its hydrogens'. A face's anions are those down to 1.2 Å under its outer layer of cations.", "space_group_within_0.05_A": "P2_1/m", "its_cut_leaves_two_like_faces": true, "the_crystal": {"coordination": 6.7, "bond_A": 2.156, "bader_charge_e": 2.69, "anions": ["8 O on 4 cations at 2.23 Å, -1.34 e"]}, "layers_of_cations_from_the_top": {"coordination": [5.8, 6.3, 6.4, 6.3, 5.8], "bond_A": [2.13, 2.144, 2.148, 2.144, 2.13], "bader_charge_e": [2.67, 2.68, 2.69, 2.68, 2.67]}, "spacings_between_them_A": [3.038, 2.983, 2.984, 3.037], "their_changes_from_the_crystal's_percent": [2.7, 0.8, 0.9, 2.7], "each_face's_anions_and_any_foreign_ones_inside": {"top": ["2 O on 3 cations at 2.15 Å, -1.32 e", "4 O on 4 cations at 2.26 Å, -1.35 e", "2 OH on 1 cation at 2.01 Å, -0.65 e", "2 OH on 3 cations at 2.35 Å, -0.70 e"], "bottom": ["2 O on 3 cations at 2.15 Å, -1.32 e", "4 O on 4 cations at 2.26 Å, -1.35 e", "2 OH on 1 cation at 2.01 Å, -0.65 e", "2 OH on 3 cations at 2.35 Å, -0.70 e"]}, "cell_A": [[7.189, 0.0, 0.0], [3.595, 6.325, 0.0], [0.0, 0.0, 31.1]], "fractional_positions": {"H": "0.3573 0.2830 0.7751; 0.8574 0.2827 0.7750; 0.9311 0.6357 0.7549; 0.4310 0.6358 0.7549; 0.4890 0.0185 0.2451; 0.9903 0.0185 0.2451; 0.0634 0.3710 0.2251; 0.5630 0.3718 0.2249", "O": "0.7882 0.4219 0.7627; 0.2882 0.4221 0.7627; 0.9152 0.6678 0.7245; 0.4154 0.6677 0.7245; 0.9603 0.0761 0.7110; 0.4603 0.0761 0.7110; 0.5918 0.3133 0.6756; 0.0918 0.3133 0.6755; 0.1343 0.7301 0.6637; 0.6343 0.7301 0.6637; 0.7643 0.9694 0.6246; 0.2642 0.9694 0.6246; 0.3015 0.3940 0.6135; 0.8015 0.3940 0.6135; 0.9358 0.6260 0.5774; 0.4358 0.6260 0.5774; 0.4745 0.0493 0.5670; 0.9745 0.0493 0.5670; 0.1062 0.2855 0.5288; 0.6062 0.2855 0.5288; 0.6433 0.7110 0.5185; 0.1433 0.7110 0.5185; 0.2772 0.9433 0.4815; 0.7772 0.9434 0.4815; 0.3146 0.3688 0.4711; 0.8147 0.3688 0.4711; 0.4464 0.6051 0.4330; 0.9465 0.6051 0.4330; 0.9849 0.0283 0.4226; 0.4846 0.0283 0.4226; 0.6189 0.2602 0.3866; 0.1187 0.2605 0.3863; 0.6565 0.6849 0.3753; 0.1565 0.6849 0.3753; 0.7867 0.9242 0.3363; 0.2868 0.9239 0.3363; 0.8283 0.3409 0.3245; 0.3288 0.3409 0.3245; 0.9601 0.5779 0.2890; 0.4600 0.5781 0.2889; 0.0051 0.9864 0.2755; 0.5060 0.9864 0.2755; 0.1329 0.2318 0.2374; 0.6326 0.2324 0.2371", "Zr": "0.7795 0.4379 0.6983; 0.2795 0.4378 0.6983; 0.7695 0.9570 0.6889; 0.2695 0.9570 0.6889; 0.1221 0.7535 0.5975; 0.6221 0.7535 0.5975; 0.6150 0.2667 0.5944; 0.1150 0.2667 0.5944; 0.4623 0.0731 0.5011; 0.9623 0.0731 0.5011; 0.4581 0.5813 0.4989; 0.9582 0.5813 0.4988; 0.3051 0.3876 0.4056; 0.8051 0.3876 0.4056; 0.2987 0.9006 0.4025; 0.7986 0.9009 0.4025; 0.6505 0.6970 0.3111; 0.1506 0.6970 0.3111; 0.1409 0.2164 0.3019; 0.6410 0.2162 0.3015"}}, "run_times": ["a crystal's r²SCAN+rVV10 relaxation in VASP, with steps from PET-MAD, 2 runs (12 atoms): 274 to 305 s each on 16 vCPUs (AMD EPYC).", "a search of the faces with the learned potential PET-MAD, 5 runs (60 to 72 atoms): 182 to 554 s each on 16 vCPUs (AMD EPYC, Intel Xeon).", "a film's r²SCAN+rVV10 relaxation in VASP, with steps from PET-MAD, 7 runs (60 to 72 atoms): 863 to 1,482 s each on 16 vCPUs (AMD EPYC, Intel Xeon).", "relaxations with the learned potential PET-MAD, 5 runs (60 to 72 atoms): 54 to 129 s each on 8 vCPUs (AMD EPYC, Intel Xeon).", "a film's single points in VASP, in r²SCAN+rVV10, r²SCAN, PBEsol and the LDA, with Bader's charges by critic2, 2 runs (60 to 72 atoms): 1,473 to 1,528 s each on 16 vCPUs (AMD EPYC).", "a film's one-shot HSE06 single point in VASP, after one in r²SCAN+rVV10 (72 atoms): 1,406 s on 32 vCPUs (AMD EPYC).", "a crystal's single points in VASP, in r²SCAN+rVV10, r²SCAN, PBEsol and the LDA, with Bader's charges by critic2 (12 atoms): 263 s on 8 vCPUs (AMD EPYC).", "a crystal's one-shot HSE06 single point in VASP, after one in r²SCAN+rVV10, 3 runs (12 atoms): 183 to 312 s each on 8 vCPUs (AMD EPYC).", "a crystal's single points in VASP, in r²SCAN+rVV10, r²SCAN, PBEsol and the LDA, with Bader's charges by critic2, 2 runs (12 atoms): 155 to 179 s each on 16 vCPUs (AMD EPYC).", "a film's one-shot HSE06 single point in VASP, after one in r²SCAN+rVV10 (60 atoms): 1,284 s on 16 vCPUs (AMD EPYC).", "a molecule's r²SCAN+rVV10 relaxation in VASP, and its single points in the other functionals (3 atoms): 457 s on 16 vCPUs (AMD EPYC)."]}